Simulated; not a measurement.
{"formula": "C11H13BrO3", "space_group": "C2", "property": "effective masses", "method": {"name": "r²SCAN+rVV10 without spin–orbit coupling or phonons, as the bare bands' conductivity masses, averaged over each edge's carriers at 300 K", "program": "The DFT code and BoltzTraP2 26.3.1"}, "notes": ["A carrier's mass is the harmonic mean over directions.", "The distance to the next band is the least at one k-point, among the states within 0.1 eV of the edge.", "A density-of-states mass gives the effective density of states at 300 K, and can lie under the conductivity mass where a band isn't parabolic.", "Coordinates of k are in the reciprocal axes of the conventional cell.", "The remaining notes are on the crystal's structure and ground state.", "In a crystal of molecules, the gap in r²SCAN+rVV10 was typically 35 to 45% narrower than by G₀W₀ in our tests."], "values": {"electron_mass_mₑ": 5.2, "electron_masses_by_direction_mₑ": {"at 16° from the normal to the ab plane": 4.0, "along b": 4.2, "at 16° from a": 11}, "electron_density_of_states_mass_mₑ": 4.8, "effective_density_of_conduction_states_at_300_K_per_cm3": 2.7e+20, "conduction_bottom_at": "zone-boundary point k = (0, 0, 0.5)", "distance_to_the_next_conduction_band_eV": 0.03, "hole_mass_mₑ": 18, "hole_masses_by_direction_mₑ": {"at 19° from a": 12, "along b": 16, "at 19° from the normal to the ab plane": 43}, "hole_density_of_states_mass_mₑ": 9.2, "effective_density_of_valence_states_at_300_K_per_cm3": 7e+20, "valence_top_at": "zone-boundary point k = (0, 0, 0.5)", "distance_to_the_next_valence_band_eV": 0.0}, "structure": {"cell": {"a": 18.807, "b": 5.627, "c": 12.16, "beta": 122.1}, "sites": [["C", "4c", 0.064, 0.0006, 0.4136], ["C", "4c", 0.0796, 0.3658, 0.17], ["C", "4c", 0.0928, 0.7435, 0.4287], ["C", "4c", 0.1032, 0.67, 0.3189], ["C", "4c", 0.1227, 0.612, 0.811], ["C", "4c", 0.1341, 0.5723, 0.7087], ["C", "4c", 0.1479, 0.8282, 0.8757], ["C", "4c", 0.1711, 0.7442, 0.6722], ["C", "4c", 0.1784, 0.7031, 0.5558], ["C", "4c", 0.1867, 0, 0.8438], ["C", "4c", 0.1983, 0.9563, 0.7417], ["H", "4c", 0.0039, 0.0266, 0.3227], ["H", "4c", 0.0381, 0.213, 0.1304], ["H", "4c", 0.0475, 0.6229, 0.4296], ["H", "4c", 0.0665, 0.4951, 0.095], ["H", "4c", 0.0565, 0.0498, 0.4936], ["H", "4c", 0.0932, 0.4789, 0.8381], ["H", "4c", 0.11, 0.1206, 0.4153], ["H", "4c", 0.1143, 0.4049, 0.6566], ["H", "4c", 0.1449, 0.3094, 0.2177], ["H", "4c", 0.2073, 0.1657, 0.8969], ["H", "4c", 0.2234, 0.8303, 0.5577], ["H", "4c", 0.2285, 0.0905, 0.716], ["H", "4c", 0.2599, 0.4373, 0.6167], ["O", "4c", 0.0644, 0.4669, 0.2645], ["O", "4c", 0.1436, 0.78, 0.2836], ["O", "4c", 0.2016, 0.4665, 0.5487], ["Br", "4c", 0.1281, 0.8903, 0.0112]], "relaxed_in": "r²SCAN+rVV10", "starting_structure": "a measured one from the Crystallography Open Database"}, "ground_state": {"method": "r²SCAN+rVV10", "program": "dft", "energy_above_hull_meV_per_atom": 188, "magnetic_order": "none"}, "notes_on_the_results": {"notes": ["The remaining notes are on the crystal's structure and ground state.", "Its volume ends 8% smaller than in the measured structure from which it began. The calculation leaves out thermal and zero-point expansion."], "on_the_method": {"known_error": "We have no test on crystals of molecules or on bands as narrow as its electrons' and holes', whose masses depend strongly on the functional, and whose real carriers often hop as small polarons."}}, "run_times": {"this_property": ["r²SCAN+rVV10 single point with band energies, 5 runs (56 atoms, 24 k-points): from 10 s (bands at 8 k-points) to 2.1 min (bands at 320 k-points) on 16 vCPUs, summing to 5.6 min.", "BoltzTraP2, band interpolation and Boltzmann transport (56 atoms, 6 bands, 247 irreducible k-points): 3 s on 4 vCPUs (AMD EPYC).", "Together these used 89 vCPU-minutes."]}}